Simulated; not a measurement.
{"material": "Ta₂Se on H-terminated diamond(001)", "family": "contacts to diamond", "design": {"semiconductor": "diamond", "face": "(001)", "contact": "Ta2Se", "termination": "H"}, "name": "Ta₂Se on H-terminated diamond(001)", "semiconductor": "diamond", "semiconductor_face": "(001)", "contact": "Ta2Se", "contact_structure": "relaxed from COD 1540056", "contact_space_group": "P4/nmm", "spin": "none, so any magnetic order is left out", "terminating_element": "H", "segregated_element": null, "method": "Periodic cells of alternating semiconductor and contact, each with two interfaces and its own orientation of the contact, which takes the strain. The learned potential PET-MAD chose each cell's endings and arrangement. Our DFT code then relaxed all but the semiconductor's middle in r²SCAN (PAW, 480 eV). A barrier joins r²SCAN's Fermi level to the bulk's HSE06 band edges through the electrostatic potential in that middle, with spin–orbit coupling in the valence edge. It and the interface energy are means of the cell's two interfaces. The interface energy is against the bulk semiconductor and the strained contact, whose strain energy is the learned potential's, at the chemical potentials given, which are in the middle of any range that is left free, and against the pure element for any added atoms. That with no reservoir has each cell at the potentials that favour it least, of those that the two crystals allow. A relaxation has settled once its forces are under 0.12 eV/Å and the next step promises under 0.03 eV, or once they are under 0.35 eV/Å and two steps have gained under 0.03 eV.", "check_against_measurements": {"summary": "This method failed its comparison with measurements on such contacts. Against published hole barriers of 38 contacts on bare or terminated diamond, it was 0.62 eV off (root mean square), and 0.31 eV too high on average. The difference between two contacts or terminations was 0.66 eV off, which ties with the 0.67 eV of predicting none. Compounds and interface energies are unchecked. That comparison came before terminated faces were made to keep their order, and a rerun of most of those cases was no better. The calculated gap is 5.30 eV, against a measured 5.47 (as quoted by Baumann and Nemanich, Journal of Applied Physics 83, 2072, 1998). So these values are this method's, and aren't known to be a real contact's.", "properties": {}}, "notes": ["with one cell, the barrier is that of the arrangement found, and another search could give a different one", "every interface is clean and at 0 K; the search lets the outer 3 to 4 Å of each crystal mix, which for a reactive metal can take up most or all of the contact, as that may be only 11 Å thick", "the search is short and can miss the lowest arrangement, and the barriers have no image lowering or band bending", "the k-mesh is shifted to leave out the zone's centre, so states at a band's very edge aren't sampled; a negative barrier means that the Fermi level lies in the band, and its size is rough", "VASP supplied the band edges' small steps from the k-mesh to the true extrema, and the spin–orbit shift", "each face has one terminating atom for each of its outer atoms, and the search favoured arrangements that keep that layer on it under the contact"], "caution": "Some of these results are doubtful; see the notes after them.", "electron_barrier_eV": 4.89, "hole_barrier_eV": 0.4, "hse06_band_gap_eV": 5.3, "interface_energy_J_per_m2": 0.41, "interface_energy_with_no_reservoir_J_per_m2": 0.41, "values_are": "means over the cells", "cells_without_a_result": 0, "barrier_standard_error_eV": 0.14, "barrier_standard_error_is": "from the 0.14 eV by which such a contact's cells usually scatter", "chemical_potentials_against_the_elements_eV": {"C": 0.0, "Ta": -0.39, "Se": -0.79}, "cells": [{"contact_face": "(001)", "contact_strains_percent": [5.5, 5.5], "area_angstrom2": 25.4, "formula": "C88H8Se8Ta16", "electron_barrier_eV": 4.89, "hole_barrier_eV": 0.4, "interface_energy_J_per_m2": 0.41, "k_mesh": [6, 6, 1], "largest_force_eV_per_angstrom": 0.149, "relaxation_settled": true, "thickest_mixed_layer_angstrom": 0.0, "contact_atoms": 24, "contact_atoms_over_3.6_angstrom_from_the_semiconductors": 24, "structure_from_the_learned_potential": {"lattice_angstrom": [[5.035, 0.0, 0.0], [0.0, 5.035, 0.0], [1.3, -0.037, 42.238]], "species": ["Ta", "Ta", "Ta", "Ta", "Se", "Se", "H", "H", "H", "H", "C", "C", "C", "C", "C", "C", "C", "C", "C", "C", "C", "C", "C", "C", "C", "C", "C", "C", "C", "C", "C", "C", "C", "C", "C", "C", "C", "C", "C", "C", "C", "C", "C", "C", "C", "C", "C", "C", "C", "C", "C", "C", "C", "C", "C", "C", "C", "C", "C", "C", "C", "C", "C", "C", "C", "C", "C", "C", "C", "C", "C", "C", "C", "C", "C", "C", "C", "C", "C", "C", "C", "C", "C", "C", "C", "C", "C", "C", "C", "C", "C", "C", "C", "C", "C", "C", "C", "C", "H", "H", "H", "H", "Se", "Se", "Ta", "Ta", "Ta", "Ta", "Ta", "Ta", "Ta", "Ta", "Se", "Se", "Se", "Se", "Ta", "Ta", "Ta", "Ta"], "cartesian_positions_angstrom": [[3.778, 2.528, -15.907], [1.261, 0.01, -15.905], [3.782, 0.012, -14.351], [1.264, 2.529, -14.348], [3.78, 2.525, -13.187], [1.263, 0.007, -13.18], [2.515, 1.276, -10.722], [2.521, 3.758, -10.721], [-0.002, 3.765, -10.718], [5.035, 1.271, -10.72], [0.0, 3.327, -9.718], [2.518, 3.325, -9.72], [2.516, 1.71, -9.72], [5.039, 1.708, -9.719], [3.776, 3.684, -8.906], [1.26, 3.682, -8.904], [3.776, 1.355, -8.908], [1.261, 1.353, -8.903], [3.775, 5.037, -8.097], [1.26, 5.035, -8.094], [3.776, 2.519, -7.918], [1.26, 2.518, -7.918], [5.036, 5.039, -7.173], [2.518, 5.04, -7.17], [0.0, 2.521, -7.069], [2.516, 2.52, -7.066], [5.034, 1.247, -6.227], [2.517, 1.247, -6.225], [5.034, 3.794, -6.231], [2.518, 3.797, -6.228], [1.259, 1.246, -5.335], [3.774, 1.247, -5.333], [1.258, 3.794, -5.34], [3.777, 3.793, -5.338], [1.261, 2.522, -4.454], [3.778, 2.523, -4.454], [3.775, 0.0, -4.444], [1.258, 5.036, -4.442], [2.518, 2.518, -3.561], [2.518, 0.0, -3.561], [0.0, 2.518, -3.561], [0.0, 0.0, -3.561], [2.518, 3.777, -2.67], [2.518, 1.259, -2.67], [0.0, 3.777, -2.67], [0.0, 1.259, -2.67], [3.777, 1.259, -1.78], [3.777, 3.777, -1.78], [1.259, 1.259, -1.78], [1.259, 3.777, -1.78], [3.777, 2.518, -0.89], [3.777, 5.036, -0.89], [1.259, 2.518, -0.89], [1.259, 5.036, -0.89], [0.0, 0.0, 0.0], [0.0, 2.518, 0.0], [2.518, 0.0, 0.0], [2.518, 2.518, 0.0], [0.0, 1.259, 0.89], [0.0, 3.777, 0.89], [2.518, 1.259, 0.89], [2.518, 3.777, 0.89], [1.259, 3.777, 1.78], [1.259, 1.259, 1.78], [3.777, 3.777, 1.78], [3.777, 1.259, 1.78], [1.259, 0.0, 2.67], [1.259, 2.518, 2.67], [3.777, 0.0, 2.67], [3.777, 2.518, 2.67], [2.518, 2.518, 3.561], [2.518, 0.0, 3.561], [5.036, 2.518, 3.561], [5.036, 0.0, 3.561], [5.034, 1.245, 4.45], [2.515, 3.79, 4.446], [2.516, 1.245, 4.449], [5.032, 3.79, 4.449], [1.257, 3.794, 5.334], [1.258, 1.249, 5.337], [3.771, 3.793, 5.334], [3.774, 1.248, 5.339], [1.255, 2.522, 6.172], [3.773, 2.522, 6.175], [1.253, 0.003, 6.278], [3.77, 0.001, 6.278], [2.512, 2.518, 7.025], [5.033, 2.52, 7.025], [2.512, 0.001, 7.205], [5.028, 0.0, 7.203], [2.51, 1.354, 8.014], [2.512, 3.683, 8.016], [-0.006, 3.683, 8.014], [5.03, 1.355, 8.011], [1.253, 3.328, 8.825], [1.251, 1.712, 8.824], [3.771, 3.326, 8.825], [3.771, 1.71, 8.822], [1.255, 3.765, 9.825], [3.77, 1.276, 9.823], [1.251, 1.275, 9.823], [3.77, 3.762, 9.825], [0.012, -0.001, 12.325], [2.53, 2.516, 12.332], [0.018, 2.518, 13.487], [2.535, 0.0, 13.49], [0.02, -0.003, 15.048], [2.538, 2.515, 15.051], [0.021, 2.516, 16.517], [2.539, -0.002, 16.518], [0.024, 0.0, 18.093], [2.542, 2.518, 18.092], [0.021, 2.512, 19.246], [2.539, -0.005, 19.246], [0.031, -0.025, 22.137], [2.549, 2.492, 22.137], [0.037, 2.494, 23.287], [2.555, -0.024, 23.287], [0.041, -0.028, 24.865], [2.559, 2.49, 24.865]]}, "structure_relaxed_in_r2scan": {"lattice_angstrom": [[5.035, 0.0, 0.0], [0.0, 5.035, 0.0], [1.285, -0.019, 42.508]], "species": ["Ta", "Ta", "Ta", "Ta", "Se", "Se", "H", "H", "H", "H", "C", "C", "C", "C", "C", "C", "C", "C", "C", "C", "C", "C", "C", "C", "C", "C", "C", "C", "C", "C", "C", "C", "C", "C", "C", "C", "C", "C", "C", "C", "C", "C", "C", "C", "C", "C", "C", "C", "C", "C", "C", "C", "C", "C", "C", "C", "C", "C", "C", "C", "C", "C", "C", "C", "C", "C", "C", "C", "C", "C", "C", "C", "C", "C", "C", "C", "C", "C", "C", "C", "C", "C", "C", "C", "C", "C", "C", "C", "C", "C", "C", "C", "C", "C", "C", "C", "C", "C", "H", "H", "H", "H", "Se", "Se", "Ta", "Ta", "Ta", "Ta", "Ta", "Ta", "Ta", "Ta", "Se", "Se", "Se", "Se", "Ta", "Ta", "Ta", "Ta"], "cartesian_positions_angstrom": [[3.779, 2.522, -16.111], [1.261, 0.004, -16.11], [3.78, 0.004, -14.518], [1.262, 2.522, -14.518], [3.78, 2.522, -13.376], [1.262, 0.004, -13.373], [2.516, 1.275, -10.716], [2.518, 3.759, -10.717], [0.002, 3.76, -10.719], [5.036, 1.282, -10.719], [0.0, 3.332, -9.712], [2.519, 3.33, -9.71], [2.517, 1.706, -9.711], [5.035, 1.71, -9.712], [3.778, 3.686, -8.902], [1.259, 3.685, -8.902], [3.777, 1.35, -8.904], [1.258, 1.35, -8.904], [3.777, 5.036, -8.098], [1.259, 5.036, -8.096], [3.778, 2.517, -7.912], [1.259, 2.517, -7.911], [5.035, 5.036, -7.172], [2.519, 5.035, -7.172], [0.001, 2.518, -7.062], [2.519, 2.516, -7.063], [5.036, 1.244, -6.226], [2.519, 1.243, -6.227], [5.035, 3.792, -6.227], [2.519, 3.79, -6.228], [1.26, 1.243, -5.339], [3.776, 1.243, -5.338], [1.26, 3.791, -5.34], [3.777, 3.791, -5.339], [1.258, 2.517, -4.457], [3.777, 2.518, -4.457], [3.777, -0.001, -4.446], [1.259, 5.034, -4.445], [2.518, 2.518, -3.561], [2.518, 0.0, -3.561], [0.0, 2.518, -3.561], [0.0, 0.0, -3.561], [2.518, 3.777, -2.67], [2.518, 1.259, -2.67], [0.0, 3.777, -2.67], [0.0, 1.259, -2.67], [3.777, 1.259, -1.78], [3.777, 3.777, -1.78], [1.259, 1.259, -1.78], [1.259, 3.777, -1.78], [3.777, 2.518, -0.89], [3.777, 5.036, -0.89], [1.259, 2.518, -0.89], [1.259, 5.036, -0.89], [0.0, 0.0, 0.0], [0.0, 2.518, 0.0], [2.518, 0.0, 0.0], [2.518, 2.518, 0.0], [0.0, 1.259, 0.89], [0.0, 3.777, 0.89], [2.518, 1.259, 0.89], [2.518, 3.777, 0.89], [1.259, 3.777, 1.78], [1.259, 1.259, 1.78], [3.777, 3.777, 1.78], [3.777, 1.259, 1.78], [1.259, 0.0, 2.67], [1.259, 2.518, 2.67], [3.777, 0.0, 2.67], [3.777, 2.518, 2.67], [2.518, 2.518, 3.561], [2.518, 0.0, 3.561], [5.036, 2.518, 3.561], [5.036, 0.0, 3.561], [5.038, 1.245, 4.45], [2.519, 3.79, 4.449], [2.518, 1.245, 4.449], [5.038, 3.79, 4.45], [1.261, 3.787, 5.339], [1.261, 1.244, 5.34], [3.778, 3.788, 5.338], [3.778, 1.244, 5.336], [1.261, 2.516, 6.176], [3.781, 2.516, 6.174], [1.263, -0.003, 6.283], [3.783, -0.001, 6.282], [2.522, 2.517, 7.024], [5.038, 2.518, 7.027], [2.524, -0.001, 7.209], [5.04, -0.0, 7.212], [2.521, 1.349, 8.015], [2.52, 3.684, 8.017], [0.004, 3.685, 8.018], [5.036, 1.35, 8.018], [1.262, 3.329, 8.826], [1.262, 1.708, 8.822], [3.78, 3.33, 8.825], [3.777, 1.707, 8.826], [1.261, 3.759, 9.832], [3.778, 1.278, 9.832], [1.259, 1.277, 9.826], [3.78, 3.76, 9.83], [0.018, -0.007, 12.44], [2.535, 2.511, 12.445], [0.018, 2.511, 13.583], [2.536, -0.007, 13.584], [0.019, -0.008, 15.174], [2.537, 2.51, 15.176], [0.02, 2.51, 16.603], [2.538, -0.008, 16.603], [0.022, -0.009, 18.202], [2.539, 2.509, 18.202], [0.022, 2.509, 19.335], [2.54, -0.009, 19.336], [0.027, -0.014, 22.233], [2.545, 2.504, 22.233], [0.027, 2.504, 23.367], [2.545, -0.014, 23.367], [0.028, -0.014, 24.966], [2.546, 2.503, 24.966]]}}], "notes_on_the_results": {"notes": ["at hole barriers under 0.59 eV the Fermi level is inside r²SCAN's own valence band, whose holes may hold the barrier up"]}, "run_times": ["structure search with the learned potential PET-MAD, 2 runs (120 to 260 atoms): 644 to 1,156 s each on 16 vCPUs (Intel Xeon).", "r²SCAN relaxation in our DFT code (120 atoms): 304 s on 16 vCPUs (AMD EPYC).", "r²SCAN single point in our DFT code (120 atoms): 257 s on 16 vCPUs (AMD EPYC)."]}